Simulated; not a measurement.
{"formula": "HfBr4", "space_group": "P2/c", "property": "refractive index and optical absorption", "method": {"name": "r²SCAN+rVV10 by independent particles, moved to HSE06's gap, without excitons, local fields, phonons or spin–orbit coupling", "program": "dft", "known_error": "In our tests on 54 crystals with direct gaps over 1.2 eV, it missed the refractive index measured below the gap by 3% on average, while Abbe numbers were about a quarter too high, and absorption near the edge was often only half the measured."}, "notes": ["Local fields would lower the index and the absorption most for light polarised perpendicular to its chains.", "The onsets rest on HSE06's gap, which is too narrow in such halides, and leave out excitons, which lower a real edge and so take back part of that error. In our tests on five, that gap lay from 1.5 eV under the measured edge of absorption to 0.3 above it.", "Coordinates of k are in the reciprocal axes of the conventional cell.", "The remaining notes are on the crystal's structure and ground state.", "The gap of a halide in r²SCAN+rVV10 is typically 25 to 35% too narrow, by our tests."], "caution": "Some of these results are doubtful; see the notes after them.", "structure": {"cell": {"a": 6.651, "b": 7.74, "c": 6.51, "beta": 108.68}, "sites": [["Hf", "2e", 0, 0.1603, 0.25], ["Br", "4g", 0.2326, 0.112, 0.995], ["Br", "4g", 0.2557, 0.3656, 0.4831]], "relaxed_in": "r²SCAN+rVV10", "starting_structure": "a calculated one from the Alexandria database"}, "values": {"refractive_index_at_long_wavelengths": 2.02, "electronic_permittivity": 4.09, "refractive_index_at_589_nm": 2.09, "refractive_index_at_589_nm_by_polarisation": {"at 33° from a": 2.05, "along b": 2.08, "at 52° from c": 2.15}, "birefringence_at_long_wavelengths": 0.081, "birefringence_at_589_nm": 0.098, "abbe_number": 19, "onset_of_direct_absorption_at_1_per_μm_eV": 4.31, "onset_above_band_gap_eV": 0.16, "onset_of_direct_absorption_at_10_per_μm_eV": 4.48, "direct_absorption_at_589_nm_per_μm": 0, "efficiency_of_an_ideal_solar_cell_0.5_μm_thick_by_direct_absorption_percent": 0.0}, "ground_state": {"method": "r²SCAN+rVV10", "program": "dft", "energy_above_hull_meV_per_atom": 0, "magnetic_order": "none"}, "notes_on_the_results": {"notes": ["Every transition is moved up by 0.73 eV, which makes the least direct gap 4.22 eV, as in HSE06. The band gap in HSE06 is 4.15 eV, and without phonons nothing is absorbed between the two.", "The transition across r²SCAN+rVV10's least direct gap, at a point near k = (0.33, 0, −0.44), is weak: its Kane energy 2|p|²/m is 0.10 eV, as a mean over polarisations. The first transition at that point whose mean Kane energy is 1 eV or more lies 0.99 eV higher.", "Some polarisation reaches 1 per μm at 4.26 eV, and at 4.36 eV all of them do, a spread of 0.10 eV. The first polarisation lies perpendicular to the bc plane and the last along b, 90° apart.", "Up to 11 eV, the mean ε₂, smoothed by 0.1 eV, has peaks of 6.4 at 5.3 eV, 4.3 at 8.3 eV and 4.8 at 9.6 eV.", "Spin–orbit coupling, which is left out, narrows the least direct gap by 0.07 eV, and may move the onsets by as much."]}, "run_times": {"this_property": ["HSE06 single point with band energies (10 atoms, 20 k-points, bands at 12 k-points): 13 s on 16 vCPUs (AMD EPYC).", "r²SCAN+rVV10 single point with independent-particle optics (10 atoms, 60 k-points, 120 bands, k·p interpolation between the k-points): 75 s on 4 vCPUs (AMD EPYC).", "r²SCAN+rVV10 single point with independent-particle optics (10 atoms, 60 k-points, 1 k-point for the optics, 34 empty bands): 26 s on 4 vCPUs (AMD EPYC).", "Together these used 10 vCPU-minutes."]}}